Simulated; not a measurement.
{"series": "On bare monoclinic ZrO₂(-111), one Zr atom takes 1 of an anionic ligand", "what_changes": "the ligand", "about": "These values are gathered from the members' own records, and the series may have further members that aren't given here. A pair of members is compared in the methods that have both. The methods disagree on it if two put it in opposite orders, each by more than any stated margin, and it's otherwise too close to tell if one is within that margin. Signs are counted likewise. A percentage is null where the mean size is within the margin. Agreement between methods doesn't show that they're right.", "quantities": [{"quantity": "the energy to take up the last ligand from its acid, in eV", "methods_and_checks": ["A model of a step in thermal atomic layer etching. Materials and reagents are varied systematically, so this pair needn't be a known or workable etch. Each value is the energy of its equation's right side less the left, so a large positive one is a very unfavourable step. What isn't in square brackets is a gas. Each gas is the one written molecule, though some would condense or form dimers, as those of Al and Ga do strongly. Plane-wave PAW DFT, with no zero-point terms. Learned potentials proposed the structures, r²SCAN+rVV10 converged them, and any other method is a single point on those. RPBE has no dispersion term, so can put a state that dispersion binds, as it does a large adsorbed molecule, far too high. This sort missed our check against whether acetylacetone etches oxide powders continuously, a little or not at all, which tests only an order. Over 9 cases, the energy of an atom's whole removal from one flat face in r²SCAN+rVV10 put 7 of 20 like pairs (35%) in the measured order, where the mark was 75% and chance gives 50%. So these energies alone don't tell which oxides an acid etches. No other acid was tested. Split afterwards, 4 of 6 pairs of one valence were right, but only 3 of the other 14. The likely reason is that these energies lack the entropy of the gas that is used up, and so favour a metal that takes more ligands. With two or more ligands on the atom, one search alone can miss a far lower form. "], "members": [{"member": "CF₃COO", "note": "[surface] + CF₃COOH → [Zr with 1 CF₃COO, 1 H].", "r²SCAN+rVV10": -2.89, "HSE06-D3(BJ)": -2.85, "rev-vdW-DF2": -2.54, "RPBE": -1.55, "ωB97M-V": -3.01}, {"member": "CH₃COO", "note": "[surface] + CH₃COOH → [Zr with 1 CH₃COO, 1 H].", "r²SCAN+rVV10": -2.8, "HSE06-D3(BJ)": -2.75, "rev-vdW-DF2": -2.45, "RPBE": -1.44, "ωB97M-V": -2.92}, {"member": "HCOO", "note": "[surface] + HCOOH → [Zr with 1 HCOO, 1 H].", "r²SCAN+rVV10": -2.76, "HSE06-D3(BJ)": -2.69, "rev-vdW-DF2": -2.41, "RPBE": -1.47, "ωB97M-V": -2.87}, {"member": "Me₂amd", "note": "[surface] + H(Me₂amd) → [Zr with 1 Me₂amd, 1 H]. Me₂amd is N,N'-dimethylacetamidinate.", "r²SCAN+rVV10": -2.08, "HSE06-D3(BJ)": -2.11, "rev-vdW-DF2": -1.75, "RPBE": -0.23, "ωB97M-V": -2.23}, {"member": "OCH₃", "note": "[surface] + CH₃OH → [Zr with 1 OCH₃, 1 H]. With 1 OCH₃, a ligand is mainly bonded to a neighbouring Zr atom.", "r²SCAN+rVV10": -1.76, "HSE06-D3(BJ)": -1.63, "rev-vdW-DF2": -1.53, "RPBE": -0.62, "ωB97M-V": -1.84}, {"member": "OiPr", "note": "[surface] + iPrOH → [Zr with 1 OiPr, 1 H]. With 1 OiPr, a ligand is mainly bonded to a neighbouring Zr atom. OiPr is isopropoxide.", "r²SCAN+rVV10": -1.89, "HSE06-D3(BJ)": -1.84, "rev-vdW-DF2": -1.62, "RPBE": -0.41, "ωB97M-V": -2.02}, {"member": "SCH₃", "note": "[surface] + CH₃SH → [Zr with 1 SCH₃, 1 H].", "r²SCAN+rVV10": -1.8, "HSE06-D3(BJ)": -1.95, "rev-vdW-DF2": -1.56, "RPBE": -0.67, "ωB97M-V": -1.85}, {"member": "acac", "note": "[surface] + Hacac → [Zr with 1 acac, 1 H]. acac is acetylacetonate.", "r²SCAN+rVV10": -2.66, "HSE06-D3(BJ)": -2.64, "rev-vdW-DF2": -2.25, "RPBE": -0.78, "ωB97M-V": -2.87}, {"member": "acnac", "note": "[surface] + Hacnac → [Zr with 1 acnac, 1 H]. acnac is 4-iminopent-2-en-2-olate.", "r²SCAN+rVV10": -2.37, "HSE06-D3(BJ)": -2.46, "rev-vdW-DF2": -1.97, "RPBE": -0.4, "ωB97M-V": -2.55}, {"member": "dmae", "note": "[surface] + Hdmae → [Zr with 1 dmae, 1 H]. With 1 dmae, 1 of the surface's own O has changed site. That state's energy includes this, on which the methods can differ much. dmae is 2-dimethylaminoethoxide.", "r²SCAN+rVV10": -2.85, "HSE06-D3(BJ)": -2.81, "rev-vdW-DF2": -2.51, "RPBE": -0.9, "ωB97M-V": -3.01}, {"member": "hfac", "note": "[surface] + Hhfac → [Zr with 1 hfac, 1 H]. hfac is hexafluoroacetylacetonate.", "r²SCAN+rVV10": -3.04, "HSE06-D3(BJ)": -2.89, "rev-vdW-DF2": -2.51, "RPBE": -0.78, "ωB97M-V": -3.2}, {"member": "tfac", "note": "[surface] + Htfac → [Zr with 1 tfac, 1 H]. tfac is trifluoroacetylacetonate.", "r²SCAN+rVV10": -2.8, "HSE06-D3(BJ)": -2.75, "rev-vdW-DF2": -2.34, "RPBE": -0.86, "ωB97M-V": -2.99}], "agreement": {"margin": 0.03, "all methods but RPBE": {"on_each_member's_sign": {"agree": 12, "disagree": 0}, "on_each_pair's_order": {"agree": 56, "disagree": 3, "too_close_to_tell": 7}}, "all methods": {"on_each_member's_sign": {"agree": 12, "disagree": 0}, "on_each_pair's_order": {"agree": 42, "disagree": 16, "too_close_to_tell": 8}}, "HSE06-D3(BJ) against r²SCAN+rVV10": {"on_each_member's_sign": {"agree": 12, "disagree": 0}, "on_each_pair's_order": {"agree": 64, "disagree": 1, "too_close_to_tell": 1}, "mean_difference": 0.0275, "mean_absolute_difference_as_percent_of_the_mean_size": 2.9, "mean_absolute_difference_in_changes_between_members_as_percent_of_their_mean_size": 17.3}, "rev-vdW-DF2 against r²SCAN+rVV10": {"on_each_member's_sign": {"agree": 12, "disagree": 0}, "on_each_pair's_order": {"agree": 60, "disagree": 1, "too_close_to_tell": 5}, "mean_difference": 0.355, "mean_absolute_difference_as_percent_of_the_mean_size": 14.3, "mean_absolute_difference_in_changes_between_members_as_percent_of_their_mean_size": 18.7}, "ωB97M-V against r²SCAN+rVV10": {"on_each_member's_sign": {"agree": 12, "disagree": 0}, "on_each_pair's_order": {"agree": 60, "disagree": 0, "too_close_to_tell": 6}, "mean_difference": -0.138, "mean_absolute_difference_as_percent_of_the_mean_size": 5.6, "mean_absolute_difference_in_changes_between_members_as_percent_of_their_mean_size": 10.1}, "RPBE against r²SCAN+rVV10": {"on_each_member's_sign": {"agree": 12, "disagree": 0}, "on_each_pair's_order": {"agree": 47, "disagree": 15, "too_close_to_tell": 4}, "mean_difference": 1.63, "mean_absolute_difference_as_percent_of_the_mean_size": 66.0, "mean_absolute_difference_in_changes_between_members_as_percent_of_their_mean_size": 82.7}}}]}